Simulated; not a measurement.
{"formula": "CuFeS4", "space_group": "P2/m", "property": "magnetocrystalline anisotropy and orbital moments", "method": {"name": "r²SCAN with spin–orbit coupling, in the projected form, by second variation, summed by tetrahedra", "program": "dft", "known_error": "On 20 ferromagnetic metals in our tests, given their measured structures and orders, it had the measured easy direction for 16 and the anisotropy constant within a factor of two for 10, but another order can reverse its sign. r²SCAN has no unique form for spins that can tilt. On 60 random magnets with small cells, in the DFT code but with smearing, older PAW data and coarser k-meshes, the spin–orbit part in its multicollinear form, which we trust less, differed from the projected form's by a median of 21%, and had the other sign for 6. In the projected form, second variation came within 10% of self-consistent runs for 56 of the 58 of those that had both."}, "notes": ["The anisotropy is for 0 K, and includes the dipolar energy. We haven't tested the orbital moments against measurements."], "caution": "The crystal's structure or ground state is in some doubt; see the notes after the results.", "values": {"anisotropy_constant_MJ_per_m3": 0.024, "anisotropy_energy_meV_per_magnetic_atom": 0.013, "easy_axis": "[1 0 −0.23]", "hard_axis": "[0.35 0 1]", "direction_is_clear_of_the_k_point_error": true, "orbital_moments_μB": {"spins along [1 0 −0.23]": {"Cu": 0.004, "Fe": 0.013}, "spins along b": {"Cu": 0.007, "Fe": 0.005}}}, "structure": {"cell": {"a": 4.578, "b": 3.486, "c": 5.607, "beta": 90.16}, "sites": [["Cu", "1a", 0, 0, 0], ["Fe", "1h", 0.5, 0.5, 0.5], ["S", "2m", 0.1977, 0, 0.3987], ["S", "2n", 0.3305, 0.5, 0.8773]], "relaxed_in": "r²SCAN", "starting_structure": "a calculated one from the Open Quantum Materials Database"}, "ground_state": {"method": "r²SCAN", "program": "dft", "energy_above_hull_meV_per_atom": 60, "magnetic_order": "ferromagnetic", "kind_of_order_is_decided_in_this_method": false}, "notes_on_the_results": {"notes": ["Spin–orbit coupling is added to the collinear state by second variation. In r²SCAN the spin moments within atomic spheres are Cu 0.06, Fe 0.21 μB.", "The easiest direction is [1 0 −0.23]. Spins along b cost 0.0132 meV per magnetic atom more, and along [0.35 0 1], the hardest, 0.0293. The barrier between the first two is K = 0.0237 MJ/m³, to within about 0.0011 from the k-points and how they are summed.", "In meV per magnetic atom, the energy along b less that along [1 0 −0.23] is made of +0.0121 from spin–orbit coupling in second variation with smearing, +0.0012 from removing the smearing and −0.0001 from the dipolar fields between the atoms (without a sample's shape). Half the change in each element's spin–orbit energy is Cu +0.0050, Fe +0.0118, S −0.0049. That splits what two elements cause together equally between them, and would add up to the first part if second order were exact.", "Orbital moments are means over a site's atoms, projected on orthogonalised (Löwdin) atomic orbitals, in second variation, and positive where parallel to the atom's spin.", "The dipolar part is summed over the spin density of the run without spin–orbit coupling. It leaves out each atom's field on itself, taking an atom to be all the points that lie nearest to it.", "In its projected form, r²SCAN sees the spin density only along the direction that is being tested, so a tilt of the spins away from that direction has no exchange field.", "The finest k-mesh has 3,584 points. The directions' energies are summed on it by tetrahedra, which have no smearing but converge more slowly with the k-mesh. The density, the spin and orbital moments and the elements' shares have a Gaussian smearing of 0.1 eV. The PAW data and the cutoff, of 561 eV, are the defaults of the DFT code.", "The remaining notes are on the crystal's structure and ground state.", "The magnetic order is undecided, since the lowest states are too close to rank with confidence. DFT often gives a metal weak moments that the real one lacks, so this one's may not be real."]}, "run_times": {"this_property": ["r²SCAN single point (6 atoms, 448 k-points, spin-polarised): 25 s on 4 vCPUs (Intel Xeon).", "NumPy and SciPy, dipolar sum over the spin density: 2 s on 4 vCPUs (Intel Xeon).", "r²SCAN single point with force-theorem magnetic anisotropy, continued from the converged state (6 atoms, 448 k-points, 3,584-point k-mesh for the non-self-consistent bands, spin-polarised): 2.5 min on 4 vCPUs (Intel Xeon).", "Together these used 12 vCPU-minutes."]}}